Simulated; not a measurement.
{"formula": "KLa5Te8", "space_group": "I-4", "property": "electric field gradients and quadrupole couplings", "method": {"name": "r²SCAN+rVV10", "program": "dft", "known_error": "In our tests on 74 crystals, 83 quadrupole couplings of various elements lay typically 10% from the measured ones, and within 25% four times in five, though small ones can be far off."}, "notes": ["The gradients are for atoms at rest. Vzz is the tensor's principal value of largest size. A coupling is the size of eQVzz/h, for the isotope's tabulated quadrupole moment Q (Stone, IAEA, INDC(NDS)-0833, 2021). A site's number counts its element's sites in the structure's order.", "Spin–orbit coupling is left out, which can move the gradients at and beside Te. In our tests it moved some heavy elements' by next to nothing, and Bi's in Bi₂Se₃ by over half.", "The remaining notes are on the crystal's structure and ground state.", "The gap in r²SCAN+rVV10 is typically 20 to 30% too narrow, by our tests.", "With spin–orbit coupling a gap in r²SCAN+rVV10 is usually too narrow, so it needn't be nearer the real one than the gap without."], "caution": "Some of these results are doubtful; see the notes after them.", "structure": {"cell": {"a": 9.745, "c": 9.7}, "sites": [["K", "2a", 0, 0, 0], ["La", "2c", 0, 0.5, 0.25], ["La", "8g", 0.1292, 0.2531, 0.6286], ["Te", "8g", 0.0751, 0.1787, 0.3089], ["Te", "8g", 0.0786, 0.3322, 0.9511]], "relaxed_in": "r²SCAN+rVV10", "starting_structure": "a calculated one from the Alexandria database"}, "values": {"sites": {"K": {"Vzz_1e21_V_per_m2": 0.78, "asymmetry": 0.0, "isotope": "39K", "quadrupole_coupling_size_MHz": 1.13, "highest_NQR_line_MHz": 0.566}, "La1": {"Vzz_1e21_V_per_m2": 2.44, "asymmetry": 0.0, "Vzz_axis": "along c", "isotope": "139La", "quadrupole_coupling_size_MHz": 12.2, "highest_NQR_line_MHz": 2.61}, "La2": {"Vzz_1e21_V_per_m2": 4.88, "asymmetry": 0.52, "Vzz_axis": "at 85° to its shortest bond (to Te)", "isotope": "139La", "quadrupole_coupling_size_MHz": 24.3, "highest_NQR_line_MHz": 5.06}, "Te1": {"Vzz_1e21_V_per_m2": -7.41, "asymmetry": 0.12}, "Te2": {"Vzz_1e21_V_per_m2": 5.1, "asymmetry": 0.81}}}, "ground_state": {"method": "r²SCAN+rVV10", "program": "dft", "energy_above_hull_meV_per_atom": 0, "magnetic_order": "none"}, "notes_on_the_results": {"notes": ["Where the asymmetry is near 1, Vzz's sign and axis say little."]}, "run_times": {"this_property": ["r²SCAN+rVV10 single point with electric field gradients (14 atoms, 96 k-points): 16 s on 16 vCPUs (Intel Xeon)."]}}